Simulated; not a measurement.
{"title": "A matched pair for the selective deposition of Co: CoCp(CO)₂, with no inhibitor, on Cu(111) and on SiO₂", "precursor": "CoCp(CO)₂ [dicarbonyl(cyclopentadienyl)cobalt]", "co-reactant": "H₂ [hydrogen]", "series": ["Selective deposition: CoCp(CO)₂ [dicarbonyl(cyclopentadienyl)cobalt], with no inhibitor, on two surfaces. The first is each member in turn, and the second is amorphous SiO₂ with 4.1 OH per nm²", "Selective deposition: each precursor, with no inhibitor, on two surfaces. The first is bare Cu(111), and the second is amorphous SiO₂ with 4.1 OH per nm²", "Selective deposition: CoCp(CO)₂ [dicarbonyl(cyclopentadienyl)cobalt], with no inhibitor, on two surfaces. The first is bare Cu(111), and the second is each member in turn"], "method": "Plane-wave PAW DFT, on periodic slabs. Learned potentials quenched any glass and proposed the poses and paths, and r²SCAN+rVV10 refined the lowest, so it gives the structures, bond lengths and charges. The other functionals' energies are single points on those structures, with hybrids only where the slab has a gap. A lower pose or path may exist, and only a few sorts of first reaction were searched.", "known_errors": "Such calculations failed our test of whether they predict a measured selectivity. A kinetic rule, which we fixed beforehand, turned their energies into a call of growth on one surface, on the other, or with no selectivity. It was right for 22 of 50 published cases (44%), where always saying “no selectivity” is right for 25. Of the 25 selective cases it got 6 and had 3 backwards, and it called 9 of the other 25 selective. Where all the functionals agreed it was right for 19 of 38. On 24 further cases it got 11, as does that same guess. This tests the slabs, the energies and that rule together, and says nothing of any one energy's accuracy. The simpler comparisons of rates that are given here weren't tested themselves, and neither they nor the methods' agreement should be read as a forecast of whether or where a film grows. Each surface is one small, ideal patch, which is taken to stay as it is. A rate is that of the most reactive site that was found, however scarce, so a face with few such sites can seem as reactive as one with many. Steps, grain boundaries, dirt, later reactions, the precursor's decomposition in the gas and the growth of nuclei are left out, so a ratio of first steps' rates isn't a film's selectivity. This method's transition states missed our check against measurements: r²SCAN+rVV10 put 18 of 19, mostly of small molecules on silicon and metals, lower against the gas than experiments do, and was off by 0.38 eV on average (76% of their mean size, or 3.7 decades in a rate at 250 °C), and rev-vdW-DF2 by 0.30 eV (59%). A second check judged r²SCAN+rVV10's mean errors by pass marks that we fixed beforehand. Its measurements are mostly of small molecules, and its desorptions mostly of weakly bound ones, near 200 K. The 55 free-energy barriers to desorption from metals were 22% off, mostly too high, which passes, but is no better than guessing one value for all (rev-vdW-DF2 was 30% off, mostly too low, and misses). Without Au and Ag r²SCAN+rVV10's error is 32%, which would miss. The 31 on bare oxides and graphite were 18% off, which passes (rev-vdW-DF2 was 29% off, and misses). The 20 prefactors of desorption were 1.5 decades off, mostly too high, which only just passes, but is no better than guessing one value for all. The 16 free-energy barriers to a first reaction on metals were 26% off, mostly too low, which misses (rev-vdW-DF2 was 26% off, mostly too low, and misses). The 14 free-energy barriers to a layer's decomposition on metals were 51% off, mostly too high, which misses, and is no better than guessing one value for all (rev-vdW-DF2 was 50% off, and misses). The worst was four times too high, in a perfect layer that left its fragments no free site, and 3 more layers gave no value. The 10 chances that a precursor reacts at a collision were 4.2 decades off, too high in 8, which misses, and is no better than guessing one value for all (rev-vdW-DF2 was 4.0 decades off, too high in 8, and misses). About half of those references are our estimates from the dose that saturates a face, whereas the calculation is for its best site. The 12 chances that H₂ or CH₄ reacts at a collision with a metal were 1.6 decades off, too high in 12, which passes (rev-vdW-DF2 was 1.0 decades off, too high in 10, and passes). The 43 full layers' densities were 27% off, which misses. On metals the outcome was right for 42 of 43 molecules that react on heating, and 18 of 27 that leave whole, which misses. Another 5 of its slowest cases hadn't ended. No rate was checked for a precursor of Mo, Ru or Hf, on a native oxide, or for any precursor on a layer. The SiO₂ slab isn't in its lowest form. The values here count from the slab as it was prepared, unless they say otherwise.", "definitions": "Energies are electronic ones, in eV, with no zero-point term. A binding energy, a top and a reaction energy count from the surface and the molecule apart, and are negative where they lie lower. A reaction's top is its highest saddle, or what stands in for one, and its products may lie higher still. Its barrier is that top above the whole molecule's bound state, as it's given. No barrier was searched between that state and the gas or a path's start, so the desorption barrier is taken as the binding's size. A reaction's values are those of the site where its path was followed, and its product may lie lower at another. A table of the fastest reaction's rates takes each method's own fastest at each temperature. A star marks what is bound to the surface, and ·H a molecule or ligand that has taken up a hydrogen.", "rates": {"about": "Rates are by transition-state theory, from each named method's energies on r²SCAN+rVV10's structures, with a value for each temperature. The spread is the range of the methods' logarithms. rev-vdW-DF2 and optB88-vdW are close kin, so their agreement shows little. Gases are ideal, with their translation, rigid rotation, symmetry number and spin. Calculated vibrations are r²SCAN+rVV10's harmonic ones, of the whole molecule and of the surface's light atoms that it engages. A small imaginary one counts as real, and any under 50 cm⁻¹ is raised to that. Estimated vibrations come from a rule of ours, which turns a gas's rigid motions into soft vibrations and is fitted to calculated ones, so their prefactors are only typical ones. On 919 calculated states, most of them outside that fit, it misses the free energy's thermal part by 12% on average (about 13-fold in a rate at 280 °C), and by far more with bulky ligands, so it's shifted to match a like calculated state where there is one. Where H₂ meets a precursor's fragment, the estimate for a top or an added product is instead the median of the like calculated ones, which misses those by 7% on average. Every site is taken to cover 0.2 nm², to match the calculated one, to ignore its neighbours and to trap each molecule that strikes it while it's empty. Desorption follows from that by detailed balance. “At once” marks a constant over kT/h, about 10¹³ s⁻¹, where this theory fails and no spread is given. A reaction's rate is how fast an unreacted site is converted for good, if that were its only reaction. A product can fall back until its by-product leaves, or until a further step uses it up, which is assumed to take a second. Only the time that a site spends unreacted is counted, so a rate can exceed that step's. An H atom that splits off an arriving molecule on a metal is assumed not to return. The rate includes the wait for a molecule, so it can't exceed the collisions, and methods that all reach that limit may still differ on the barrier. Tunnelling, other conformers and a weakly bound molecule's free gliding are left out, so the spread isn't the whole error. These are single steps on an ideal face, and not rates of growth.", "celsius": [150, 250, 350], "pressures_Pa": {"co-reactant": 100}}, "surfaces": {"Cu(111)": {"is": "bare Cu(111)", "work_function_eV": {"r²SCAN+rVV10": 4.93}}, "SiO₂": {"is": "amorphous SiO₂ with 4.1 OH per nm²", "note": "This is one patch of 1.5 nm² of one glass, whose sites differ from each other and from other patches'. It has strained small rings, and hollows about 5 Å deep.", "slab's_band_edges_from_the_vacuum_eV": {"r²SCAN+rVV10": {"highest_filled": -8.15, "lowest_empty": -1.93}, "HSE06-D3(BJ)": {"highest_filled": -9.09, "lowest_empty": -1.75}}}}, "precursor_on_the_clean_surfaces": {"SiO₂": {"cell": "1.45 nm², 101 atoms before the gas, 1×1 k-points and 540 eV", "whole_molecule": {"held_by": "1 hydrogen bond between its O and the face's H", "shortest_distances_Å": {"its O to the face's H": 2.02}, "bader_charge_of_the_bound_molecule_e": 0.07, "binding_energy_eV": {"r²SCAN+rVV10": -0.98, "rev-vdW-DF2": -0.83, "optB88-vdW": -1.13, "HSE06-D3(BJ)": -0.95, "ωB97M-V": -1.0, "spread": "0.30 eV (31%)"}, "vibrations": "calculated", "desorption": {"log10_prefactor_per_second_at_250_C": 17.5, "log10_rate_constant_per_second": {"r²SCAN+rVV10": [7.2, 9.2, 10.5], "rev-vdW-DF2": [9.1, 11.8], "optB88-vdW": [5.5, 7.8, 9.3], "HSE06-D3(BJ)": [7.6, 9.5, 10.8], "ωB97M-V": [7.0, 9.1, 10.4]}}}, "fastest_reaction_by_r²SCAN+rVV10_at_250_C": {"equation": "O–H* + CoCp(CO)₂ → O–Co(CO)₂* + CpH", "doubts": ["Some of these results are doubtful; see the notes after them."], "sort": "exchange of its C₅H₅ with the face's O–H", "lengths_at_its_top_Å": {"O–H, parting": 3.62, "H–C, forming": 1.1, "Co–O, forming": 2.19}, "barrier_eV": {"rev-vdW-DF2": 1.98, "optB88-vdW": 1.92, "HSE06-D3(BJ)": 1.99, "ωB97M-V": 2.04}, "top_eV": {"rev-vdW-DF2": 1.16, "optB88-vdW": 0.8, "HSE06-D3(BJ)": 1.05, "ωB97M-V": 1.05}, "vibrations": "calculated", "log10_prefactor_per_second_at_250_C": 13.1, "notes_on_the_results": {"doubts": ["Another proposed path, which might be lower, came to nothing in DFT."]}}, "other_reactions": [{"equation": "CoCp(CO)₂ → Co(C₅H₅)(CO)* + CO", "r²SCAN+rVV10": {"top_eV": 1.26}}]}}, "co_reactant_on_the_clean_surface": {"Cu(111)": {"cell": "0.88 nm², 64 atoms before the gas, 4×4 k-points and 510 eV", "whole_molecule": {"held_by": "no bond or hydrogen bond, going by distances", "shortest_distances_Å": {"its H to the face's Cu": 2.99}, "bader_charge_of_the_bound_molecule_e": -0.01, "binding_energy_eV": {"r²SCAN+rVV10": -0.04, "rev-vdW-DF2": -0.04, "optB88-vdW": -0.06, "spread": "0.02 eV"}, "vibrations": "calculated", "desorption": {"log10_prefactor_per_second_at_250_C": 11.4, "log10_rate_constant_per_second": {"r²SCAN+rVV10": [11.9, 11.8, 11.7], "rev-vdW-DF2": [12.0, 11.9, 11.8], "optB88-vdW": [11.8, 11.7, 11.6], "spread": [0.2, 0.2, 0.2]}}}, "fastest_reaction_by_r²SCAN+rVV10_at_250_C": {"equation": "H₂ → H* + H*", "doubts": ["Some of these results are doubtful; see the notes after them."], "sort": "scission of its H–H bond", "lengths_at_its_top_Å": {"H–H, parting": 0.91}, "bader_charge_of_the_gas's_atoms_at_its_end_e": -0.6, "barrier_eV": {"r²SCAN+rVV10": 0.37, "rev-vdW-DF2": 0.57, "optB88-vdW": 0.68, "spread": "0.31 eV (84%)"}, "top_eV": {"r²SCAN+rVV10": 0.33, "rev-vdW-DF2": 0.53, "optB88-vdW": 0.62, "spread": "0.29 eV (88%)"}, "reaction_energy_eV": {"r²SCAN+rVV10": -0.73, "rev-vdW-DF2": -0.38, "optB88-vdW": -0.28, "spread": "0.45 eV (62%)"}, "vibrations": "calculated", "log10_prefactor_per_second_at_250_C": 9.6, "notes_on_the_results": {"doubts": ["By r²SCAN+rVV10 at 250 °C its H could return within a second, so its rate holds only if that H is carried off.", "Its reaction energy is that of a lower form of the product, to which no way was calculated."]}}, "log10_rate_of_the_fastest_reaction_per_site_per_second": {"r²SCAN+rVV10": [0.7, 1.4, 1.8], "rev-vdW-DF2": [-1.7, -0.6, 0.2], "optB88-vdW": [-2.8, -1.5, -0.6], "spread": [3.5, 2.9, 2.4]}}}, "co_reactant_on_what_the_precursor_leaves_at_250_C": {"SiO₂": {"the_fragment": "It's the product of O–H* + CoCp(CO)₂ → O–Co(CO)₂* + CpH. The fragment is taken as given. That first reaction has doubts of its own. An atom that is called the face's may be the fragment's.", "cell": "1.45 nm², 105 atoms before the gas, 1×1 k-points and 540 eV", "whole_molecule": {"held_by": "no bond or hydrogen bond, going by distances", "shortest_distances_Å": {"its H to the face's O": 2.82}, "bader_charge_of_the_bound_molecule_e": 0.0, "binding_energy_eV": {"r²SCAN+rVV10": -0.04, "rev-vdW-DF2": -0.03, "optB88-vdW": -0.05, "HSE06-D3(BJ)": -0.05, "ωB97M-V": -0.04, "spread": "0.02 eV"}, "vibrations": "calculated", "desorption": {"log10_prefactor_per_second_at_250_C": 11.8, "log10_rate_constant_per_second": {"r²SCAN+rVV10": [12.4, 12.3, 12.2], "rev-vdW-DF2": [12.5, 12.4, 12.3], "optB88-vdW": [12.3, 12.2, 12.1], "HSE06-D3(BJ)": [12.3, 12.2, 12.1], "ωB97M-V": [12.4, 12.3, 12.2], "spread": [0.2, 0.2, 0.2]}}}, "fastest_reaction_by_r²SCAN+rVV10_at_250_C": {"equation": "Co(CO)₂* + H₂ → Co(CO)(H₂)* + CO", "doubts": ["Some of these results are doubtful; see the notes after them."], "sort": "displacement of the fragment's CO", "the_same_with_the_product_settled_to_a_lower_form_which_the_rates_do_not_use_eV": {"r²SCAN+rVV10": 0.97, "rev-vdW-DF2": 1.66, "optB88-vdW": 1.59, "HSE06-D3(BJ)": 0.47, "ωB97M-V": 0.23, "spread": "1.43 eV (147%)"}, "vibrations": "calculated", "notes_on_the_results": {"doubts": ["Its energy rises all the way to its products, with no transition state.", "Another proposed path, which might be lower, came to nothing in DFT."]}}, "other_reactions": [{"equation": "Co(CO)₂* + H₂ → CoH(CO)₂* + H*, with that H on an atom that held the fragment", "r²SCAN+rVV10": {"top_eV": 0.74, "reaction_energy_eV": 0.19}, "notes_on_the_results": {"doubts": ["At 250 °C its product mostly falls back.", "A path with a saddle 0.14 eV lower was passed over, for its poorer product or its other stages."]}}]}}, "comparison": {"about": "These are calculated steps on ideal slabs, and no forecast of whether or where a film grows, even where the methods agree. A rule that we built on such steps called 22 of 50 published cases of selective deposition rightly (44%), where always saying “no selectivity” gets 25. What follows comes from the same states as the rates above. The precursor's uptake is how often an empty site gains it for at least a second. Where the bound molecule stays that long, every collision is assumed to count, less any that a calculated saddle before that state turns back. Otherwise it's the collisions times the chance of its likeliest reaction that leaves its central atom there. It has a range where a product can fall back or carry that atom off, or where the whole molecule, if it ignored its neighbours, would fill most sites but leaves within a second, as the further step that uses that state up takes a second or no time. Where r²SCAN+rVV10 has a by-product leave within that second, its calculated exit is the further step, and gives no range.", "log10_of_the_precursor's_uptake_on_Cu(111)_over_that_on_SiO₂": {"rev-vdW-DF2": ["13.2 to 18.4", "8.3 to 15.7", "7.0 to 13.5"], "optB88-vdW": ["9.2 to 14.1", "4.9 to 12.2", "3.6 to 10.7"]}, "at_250_C": "By r²SCAN+rVV10, on Cu(111) the precursor is taken up by reacting (CoCp(CO)₂ → C₇H₄CoO₂* + H*, by C–H scission), at about 10^2 s⁻¹, or at about 10^4 s⁻¹ if the product of another path (CoCp(CO)₂ → Co(C₅H₅)(CO)* + CO*), which can fall back, is used up at once. On Cu(111) that holds only if the H that it loses doesn't return. On SiO₂ the precursor is taken up by reacting (O–H* + CoCp(CO)₂ → O–Co(CO)₂* + CpH), at under 10^-10 s⁻¹. On SiO₂ that reaction may have an easier way than the one that is given, so the rate may be too low. Its calculated uptake is at least tenfold faster on Cu(111) by all 3 methods."}, "run_times": {"about": "Measured hours of all the calculations that this pair draws on, most of which other records share. A card is a GPU.", "programs": ["dft", "dft", "PET-MAD-S 1.6.0", "dft-python", "simple-dftd3 1.7"], "r²SCAN+rVV10": {"core_hours": 1865.33}, "rev-vdW-DF2": {"core_hours": 49.21}, "optB88-vdW": {"core_hours": 62.12}, "HSE06-D3(BJ)": {"core_hours": 52.11, "card_hours": 0.04}, "ωB97M-V": {"core_hours": 272.55, "card_hours": 0.1}, "searches, and other runs": {"core_hours": 228.1, "card_hours": 0.15}}}